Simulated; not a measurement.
{"formula": "Ga2(HPO3)3", "space_group": "P6_3/m", "property": "dielectric response", "method": {"name": "r²SCAN perturbation theory, at 0 K", "program": "dft"}, "notes": ["Harmonic stretches of bonds to H lie several per cent above the real ones.", "Any group that turns in the real crystal, and would add to the static permittivity, is held here in one orientation.", "The indices and the reflectance, at normal incidence, hold well below the gap and above the vibrations, and the polarisability is by Clausius and Mossotti's relation. A single permittivity is a mean over directions, and the single index and the reflectance follow from the mean electronic permittivity. The principal indices are listed lowest first, and the birefringence is their spread.", "Tensors have x along a and y in the plane of a and b, and a Born tensor is that of the atom at its site's listed position, with a row for each direction of the field. An element's sites are numbered in the structure's order.", "The listed frequencies are harmonic, at Γ and transverse, with each degenerate set given once. Stability away from Γ wasn't calculated.", "The remaining notes are on the crystal's structure and ground state.", "The gap in r²SCAN is typically 20 to 30% too narrow, by our tests."], "values": {"static_permittivity": 5.96, "electronic_permittivity": 2.66, "ionic_permittivity": 3.3, "refractive_index": 1.63, "principal_refractive_indices": [1.623, 1.623, 1.649], "birefringence": 0.026, "reflectance_below_the_gap": 0.058, "electronic_polarisability_Å3_per_formula_unit": 16.9, "static_permittivity_tensor": [[5.56, 0, 0], [0, 5.56, 0], [0, 0, 6.76]], "electronic_permittivity_tensor": [[2.63, 0, 0], [0, 2.63, 0], [0, 0, 2.72]], "born_charges_e": [{"site": "Ga", "mean": 3.41, "tensor": [[3.25, -0.26, 0], [0.26, 3.25, 0], [0, 0, 3.74]]}, {"site": "H", "mean": -0.24, "tensor": [[-0.26, -0.01, 0], [0.06, -0.25, 0], [0, 0, -0.21]]}, {"site": "P", "mean": 3.09, "tensor": [[2.11, -0.1, 0], [-0.68, 3.76, 0], [0, 0, 3.41]]}, {"site": "O1", "mean": -1.85, "tensor": [[-1.59, -1.04, 0], [-0.79, -2.36, 0], [0, 0, -1.59]]}, {"site": "O2", "mean": -1.64, "tensor": [[-1.82, -0.15, 0.85], [-0.19, -1.04, 0.19], [0.77, 0.12, -2.05]]}], "infrared_active_frequencies_cm-1": [208, 228, 249, 284, 356, 394, 448, 536, 553, 970, 1017, 1027, 1093, 1182, 2533], "permittivity_that_each_adds": [0.77, 0.95, 0.21, 0.14, 0.31, 0.06, 0.01, 0.14, 0.19, 0.17, 0.04, 0.03, 0.14, 0.14, 0.0], "other_optical_frequencies_cm-1": [79, 93, 101, 127, 130, 136, 144, 170, 194, 196, 207, 222, 228, 241, 259, 268, 275, 280, 377, 379, 379, 386, 390, 428, 454, 473, 477, 516, 533, 537, 558, 570, 583, 953, 1016, 1016, 1017, 1020, 1022, 1037, 1049, 1056, 1088, 1104, 1135, 1140, 1205, 1220, 2534, 2538, 2540], "highest_polar_longitudinal_frequency_cm-1": 2537}, "structure": {"cell": {"a": 7.942, "c": 7.253}, "sites": [["Ga", "4f", "1/3", "2/3", 0.0504], ["H", "6h", 0.0262, 0.1829, 0.25], ["P", "6h", 0.3568, 0.0475, 0.25], ["O", "6h", 0.1297, 0.5188, 0.25], ["O", "12i", 0.1642, 0.7317, 0.5739]], "relaxed_in": "r²SCAN", "starting_structure": "a measured one from the Crystallography Open Database"}, "ground_state": {"method": "r²SCAN", "program": "dft", "energy_above_hull_meV_per_atom": 0, "magnetic_order": "none"}, "notes_on_the_results": {"notes": ["Of the 3.30 that the ions add to the mean permittivity, 0.95 comes from the vibration at 228 cm⁻¹ (kinetic energy 55% O, 23% Ga and 21% P), 0.77 from that at 208 cm⁻¹ (61% O and 36% Ga) and 0.31 from that at 356 cm⁻¹ (49% O, 29% Ga and 20% P). The polar vibrations' mean frequency, weighted by what each adds and taken over inverse squares, is 269 cm⁻¹.", "The lowest optical vibration's kinetic energy is 63% O and 30% Ga, and the highest one's 97% H.", "The structure's symmetry forbids piezoelectricity."], "on_the_method": {"known_error": "In our tests against measurements, in r²SCAN, electronic permittivities of main-group and closed-shell compounds were typically 4% too high (65 crystals), and static ones under 20 were 4% off (85, mostly measured at room temperature), but no tested crystal was molecular or hydrogen-bonded."}}, "run_times": {"this_property": ["r²SCAN DFPT Γ-point phonons, permittivity and Born charges with their ground state (34 atoms, 36 k-points, further k-points of its own for the field's response): 75 s on 16 vCPUs (Intel Xeon)."]}}